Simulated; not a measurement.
{"formula": "Sc2Mn3Rh", "space_group": "P6_3/mmc", "property": "magnetocrystalline anisotropy and orbital moments", "method": {"name": "r²SCAN with spin–orbit coupling, in the projected form, by second variation, summed by tetrahedra, without the spins' canting", "program": "dft", "known_error": "On 20 ferromagnetic metals in our tests, given their measured structures and orders, it had the measured easy direction for 16 and the anisotropy constant within a factor of two for 10, but another order can reverse its sign. r²SCAN has no unique form for spins that can tilt. On 60 random magnets with small cells, in the DFT code but with smearing, older PAW data and coarser k-meshes, the spin–orbit part in its multicollinear form, which we trust less, differed from the projected form's by a median of 21%, and had the other sign for 6."}, "notes": ["The anisotropy field is 2K/M, the magnetic hardness is √(K/μ₀M²), and the bound on the energy product is for a coercivity as large as that field.", "The anisotropy is for 0 K, and includes the dipolar energy. We haven't tested the orbital moments against measurements.", "The remaining notes are on the crystal's structure and ground state.", "r²SCAN can give a metal moments that are too large, or that the real one lacks, and can choose the wrong order.", "r²SCAN's large moments on Mn made several metals' volumes over 5% too large in our tests."], "caution": "The crystal's structure or ground state is in some doubt; see the notes after the results.", "structure": {"cell": {"a": 5.165, "c": 8.587}, "sites": [["Sc", "4f", "1/3", "2/3", 0.0623], ["Mn", "6h", 0.8316, 0.6632, 0.25], ["Rh", "2a", 0, 0, 0]], "relaxed_in": "r²SCAN", "starting_structure": "a calculated one from the Alexandria database"}, "values": {"anisotropy_constant_MJ_per_m3": 1.0, "anisotropy_energy_meV_per_magnetic_atom": 0.21, "easy_axis": "b", "hard_axis": "c", "direction_is_clear_of_the_k_point_error": true, "anisotropy_field_T": 8.6, "magnetic_hardness_parameter": 3.84, "bound_on_the_energy_product_kJ_per_m3": 17, "spin_magnetisation_T": 0.29, "orbital_moments_μB": {"spins along b": {"Mn": 0.01, "Rh": 0.008}, "spins along [210]": {"Mn": 0.013, "Rh": 0.006}}}, "ground_state": {"method": "r²SCAN", "program": "dft", "energy_above_hull_meV_per_atom": 45, "magnetic_order": "ferrimagnetic"}, "notes_on_the_results": {"notes": ["In the calculated order, spins are opposed in 2/3 of the Mn–Mn pairs at 2.56 Å and in 2/3 at 2.61 Å. The real crystal's pattern can be another.", "Spin–orbit coupling is added to the collinear state by second variation. In r²SCAN the spin moments within atomic spheres are Sc −0.27; Mn 3.36 and −3.51; Rh 0.14 μB.", "The easiest direction is b. Spins along [210] cost 0.206 meV per magnetic atom more, and along c, the hardest, 0.303. The barrier between the first two is K = 1.00 MJ/m³, to within about 0.03 from the k-points and how they are summed. The order has less symmetry than the crystal, and these directions are for one of its domains.", "In meV per magnetic atom, the energy along [210] less that along b is made of +0.064 from spin–orbit coupling in second variation with smearing, +0.013 from removing the smearing and +0.129 from the dipolar fields between the atoms (without a sample's shape). Half the change in each element's spin–orbit energy is Sc +0.000, Mn +0.091, Rh −0.026. That splits what two elements cause together equally between them, and would add up to the first part if second order were exact.", "Orbital moments are means over a site's atoms, projected on orthogonalised (Löwdin) atomic orbitals, in second variation, and positive where parallel to the atom's spin.", "The dipolar part is summed over the spin density of the run without spin–orbit coupling. It leaves out each atom's field on itself, taking an atom to be all the points that lie nearest to it. With touching spheres as the atoms, it would be +0.131 meV per magnetic atom, in place of +0.129.", "In its projected form, r²SCAN sees the spin density only along the direction that is being tested, so a tilt of the spins away from that direction has no exchange field. Symmetry lets the spins cant when they lie along some of these directions. The projected form leaves out the energy of that canting, which can exceed the whole anisotropy, and reverse its sign.", "The finest k-mesh has 1,440 points. The directions' energies are summed on it by tetrahedra, which have no smearing but converge more slowly with the k-mesh. The density, the spin and orbital moments and the elements' shares have a Gaussian smearing of 0.1 eV. The PAW data and the cutoff, of 528 eV, are the defaults of the DFT code.", "The remaining notes are on the crystal's structure and ground state.", "A non-collinear magnetic order, of which none was calculated, is likely to be lower.", "In its magnetic order, a distortion strains the crystal by up to 2.8% and shifts atoms by up to 0.02 Å, which is averaged out in the structure that is given."]}, "run_times": {"this_property": ["r²SCAN single point (12 atoms, 180 k-points, spin-polarised): 40 s on 4 vCPUs (Intel Xeon).", "NumPy and SciPy, dipolar sum over the spin density: 9 s on 4 vCPUs (Intel Xeon).", "r²SCAN single point with force-theorem magnetic anisotropy, continued from the converged state (12 atoms, 180 k-points, 1,440-point k-mesh for the non-self-consistent bands, spin-polarised): 6.5 min on 4 vCPUs (Intel Xeon).", "Together these used 29 vCPU-minutes."]}}